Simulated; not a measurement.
{"formula": "K2La2PaS6", "space_group": "C2/m", "property": "effective masses", "method": {"name": "r²SCAN+rVV10 without spin–orbit coupling or phonons, as the bare bands' conductivity masses, averaged over each edge's carriers at 300 K", "program": "The DFT code and BoltzTraP2 26.3.1"}, "notes": ["A carrier's mass is the harmonic mean over directions.", "The distance to the next band is the least at one k-point, among the states within 0.1 eV of the edge.", "A density-of-states mass is that of one band with both spins which would hold as many carriers.", "The moments are held in their order, which a real crystal may have lost at 300 K. Another order, even of nearly the same energy, can halve or double a heavy mass.", "Values are capped at 50 mₑ. A heavier mass is only rough, and the interpolation's noise can make it far too light.", "In reality an actinide's 5f bands are much changed by spin–orbit coupling and by correlation, which are left out, so the figures for any edge that is made of them are only a rough guide.", "Coordinates of k are in the reciprocal axes of the conventional cell.", "The remaining notes are on the crystal's structure and ground state.", "Few compounds of Pa have been made, so a missing competing phase is likelier than usual.", "A partly filled 5f shell has several states in r²SCAN, and a calculation can end in one that is up to 0.1 eV per atom above the lowest, with another gap and another ranking of the magnetic orders.", "r²SCAN puts the filled 5f levels of protactinium too high and the empty ones too low, so the real gap may be much wider than r²SCAN's.", "With spin–orbit coupling a gap in r²SCAN+rVV10 is usually too narrow, so it needn't be nearer the real one than the gap without.", "r²SCAN+rVV10 can choose the wrong magnetic order, or give one to a crystal that really has none."], "caution": "Some of these results are doubtful; see the notes after them.", "values": {"electron_mass_mₑ": 3.3, "electron_masses_by_direction_mₑ": {"at 13° from the normal to the bc plane": 2.7, "along b": 3.1, "at 13° from c": 4.7}, "electron_density_of_states_mass_mₑ": 3.4, "effective_density_of_conduction_states_at_300_K_per_cm3": 1.6e+20, "conduction_bottom_at": "zone-boundary point k = (0, 1, 0)", "distance_to_the_next_conduction_band_of_its_spin_eV": 0.0, "distance_to_the_conduction_bottom_of_the_other_spin_eV": 0.08, "hole_mass_mₑ": 46, "hole_masses_by_direction_mₑ": {"at 5° from a": 28, "along b": 45, "at 5° from the normal to the ab plane": "over 50"}, "hole_density_of_states_mass_mₑ": 10, "effective_density_of_valence_states_at_300_K_per_cm3": 8.2e+20, "valence_top_at": "Γ", "distance_to_the_next_valence_band_of_its_spin_eV": 2.24, "distance_to_the_valence_top_of_the_other_spin_eV": 2.29}, "structure": {"cell": {"a": 7.325, "b": 12.548, "c": 7.701, "beta": 108.51}, "sites": [["K", "4g", 0, 0.1698, 0], ["La", "4h", 0, 0.3349, 0.5], ["Pa", "2c", 0, 0, 0.5], ["S", "4i", 0.2446, 0, 0.2961], ["S", "8j", 0.2257, 0.1611, 0.7029]], "relaxed_in": "r²SCAN+rVV10", "starting_structure": "a calculated one from the Alexandria database"}, "ground_state": {"method": "r²SCAN+rVV10", "program": "dft", "energy_above_hull_meV_per_atom": 57, "magnetic_order": "ferromagnetic", "kind_of_order_is_decided_in_this_method": false}, "notes_on_the_results": {"notes": ["Holes, whose edge lies at Γ: 28.0 mₑ at 5° from a, 45.3 along b and 140 at 5° from the normal to the ab plane, with a harmonic mean of 46.1. Their density-of-states mass, that of one band with both spins which would hold as many carriers as all their valleys do, is 10.2 mₑ. At the edge's own wavevector, the next band of its spin lies 2.48 eV lower. Among the states within 0.1 eV of the edge, that vertical distance falls to about 2.24 eV. The other spin's edge lies about 2.29 eV lower.", "HSE06 puts the valence top at zone-boundary point k = (0, 1, 0), so the holes' masses may differ from these.", "The gap of these bands, 0.75 eV, is well under HSE06's, 2.02, so their edges may be other states than the real ones, or have other shapes.", "The remaining notes are on the crystal's structure and ground state.", "The ground state's moments on protactinium are the spins alone, without the orbital moments that spin–orbit coupling brings. The real moments on protactinium, and their order, may be quite different, or they may vanish.", "The magnetic order is undecided, since the lowest states are too close to rank with confidence."], "on_the_method": {"known_error": "We have no test on magnets or on bands as narrow as its electrons' and holes', whose masses depend strongly on the functional, and whose real carriers often hop as small polarons."}}, "run_times": {"this_property": ["r²SCAN+rVV10 single point with band energies, 6 runs (11 atoms, 120 k-points, spin-polarised): from 11 s (bands at 55 k-points) to 58 s (bands at 320 k-points) on 16 vCPUs, summing to 3.0 min.", "BoltzTraP2, band interpolation and Boltzmann transport (11 atoms, 9 bands, 579 irreducible k-points): 22 s on 4 vCPUs (AMD EPYC).", "Together these used 50 vCPU-minutes."]}}